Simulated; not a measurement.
{"formula": "Rb2CeY2S6", "space_group": "C2/m", "property": "Bader charges", "method": {"name": "r²SCAN+rVV10, with Bader's analysis of the density", "program": "our DFT code", "known_error": "In our tests on over 100 crystals, our DFT code's and VASP's mean charges of an element differed by 0.01 e in the median, and by about 0.3 e at most, in perchlorates, where our DFT code's match a calculation with all the electrons."}, "notes": ["A Bader charge is not an oxidation state: in a salt it's usually smaller, and in an alloy it also counts how the atoms share the space.", "Our own script averages the atoms' charges, and gives any maximum of the density on a bond between two like atoms of a non-metal or metalloid to those atoms.", "The remaining notes are on the crystal's structure and ground state.", "r²SCAN leaves the 4f electron of trivalent Ce at the Fermi level, which can make an insulator a metal. A partly filled 4f shell has several states in r²SCAN, and a calculation can end in one that is up to 0.1 eV per atom above the lowest.", "The gap in r²SCAN+rVV10 is typically 20 to 30% too narrow, by our tests."], "caution": "The crystal's structure or ground state is in some doubt; see the notes after the results.", "structure": {"cell": {"a": 6.962, "b": 12.065, "c": 8.08, "beta": 106.86}, "sites": [["Rb", "4g", 0, 0.1679, 0], ["Ce", "2c", 0, 0, 0.5], ["Y", "4h", 0, 0.3338, 0.5], ["S", "4i", 0.2665, 0, 0.3107], ["S", "8j", 0.2286, 0.1664, 0.6891]], "relaxed_in": "r²SCAN+rVV10", "starting_structure": "a calculated one from the Alexandria database"}, "values": {"mean_charges_e": {"Rb": 0.82, "Ce": 1.98, "Y": 2.03, "S": -1.28}, "mean_basin_volumes_Å3": {"Rb": 28.5, "Ce": 18.4, "Y": 14.5, "S": 34.3}}, "ground_state": {"method": "r²SCAN+rVV10", "program": "our DFT code", "energy_above_hull_meV_per_atom": 29, "magnetic_order": "none"}, "notes_on_the_results": {"notes": ["The basins leave out 5% of the cell, where the density is under 0.001 electrons per bohr³.", "The remaining notes are on the crystal's structure and ground state.", "Its Ce comes out tetravalent, with no moment, which is doubtful in a compound without N, O, F or Cl: in our tests Ce was trivalent in all 30 such compounds that had a gap and a measured structure, though most of their formulas ask for that. So the real crystal, if it exists, may have moments on Ce, and then a narrower gap or none, whatever the method's usual error."]}, "run_times": {"this_property": ["Our DFT code, r²SCAN+rVV10 single point with Bader charges (11 atoms, 108 k-points): 15 s on 16 vCPUs (Intel Xeon)."]}}